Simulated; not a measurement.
{"formula": "Tl3CaCu2F9", "space_group": "C2", "property": "orbital make-up of the electronic states", "method": {"name": "r²SCAN+U (U = 3 eV on Cu), with Löwdin's projections of the states", "program": "our DFT code", "known_error": "In our tests on eleven compounds of Cr to Ni, VASP's U, which acts on other orbitals than our DFT code's, gave the d states 1 to 9 points more of the valence edge, in one made the lowest empty state another band's, and moved the d states' centre up by up to 0.4 eV and the anion's p down by up to 0.6 in the five where those were compared, while another choice of orbitals often changes a share by 10 to 60% of itself."}, "notes": ["Our DFT code projects the states on free atoms' orbitals, made orthogonal by Löwdin's method, and our own script averages over energy, so counts and shares are approximate.", "A shell's centre is the mean energy of the middle 80% of its filled states, over all its element's atoms, and its marks are the means around their 10% and 90% points. Its count includes its share of the bonds, so a formally empty shell has one too.", "What a shell has below the lowest energy that is counted, as in the 2s bands of N, O and F, is left out, so its count can be short.", "Energies are from the valence-band top, and states are counted down to −12 eV, or −17 for Tl 6s. A shell may have gaps between its marks, so its centre is a mean and needn't be a level. Weight in a distant band can pull a mark far out, and the centre too.", "The U lowers the filled states of the shell that it acts on and raises the empty ones, so these figures depend on its size.", "The shares of the highest filled and the lowest empty state are means over any states that are degenerate with them. Those within 0.3 eV can differ, since a flatter band nearby can outweigh that state.", "The rest of the states lies in shells that aren't named, such as most elements' outer s, or in no orbital, as between the atoms. Most metals' empty p shells aren't projected on, so their neighbours' counts and shares take in part of that weight.", "The empty d shell of Ca is projected on for the shares, and not for the counts.", "The d shell of Ca is wide enough to take in part of the neighbours' states, so its weight in the filled states can be too high.", "These states are calculated without spin–orbit coupling, which would split Tl 6p.", "The remaining notes are on the crystal's structure and ground state.", "In our tests on five chlorides and bromides, the gap in r²SCAN with a U was up to 1.5 eV too narrow. We have tested no fluoride, whose gap may be several eV too narrow.", "r²SCAN+U can choose the wrong magnetic order, or give one to a crystal that really has none.", "Where Cu is beyond divalent, the gap and the moments can be false: r²SCAN with a U gave both to LaCuO₃, whose films are paramagnetic metals (Wang et al., arXiv:2504.07369, 2025).", "With a U, an order of the d orbitals can distort a crystal far more than it really does."], "caution": "The crystal's structure or ground state is in some doubt; see the notes after the results.", "structure": {"cell": {"a": 10.216, "b": 6.073, "c": 7.368, "beta": 92.49}, "sites": [["Tl", "2a", 0, 0, 0], ["Tl", "4c", 0.1675, 0.4718, 0.6831], ["Ca", "2b", 0, 0.9686, 0.5], ["Cu", "4c", 0.1603, 0.4876, 0.1645], ["F", "2a", 0, 0.5035, 0], ["F", "4c", 0.0746, 0.2286, 0.3237], ["F", "4c", 0.0872, 0.7121, 0.3138], ["F", "4c", 0.1814, 0.9884, 0.6802], ["F", "4c", 0.2363, 0.2803, 0.0068]], "relaxed_in": "r²SCAN+U (U = 3 eV on Cu)", "starting_structure": "a calculated one from the Alexandria database"}, "values": {"filled_shells": {"Tl 6s": {"electrons_per_atom": 1.9, "centre_eV": -1.95, "lower_mark_eV": -4.7, "upper_mark_eV": -0.2}, "Tl 6p": {"electrons_per_atom": 0.5, "centre_eV": -2.98, "lower_mark_eV": -4.5, "upper_mark_eV": -1.3}, "Cu 3d": {"electrons_per_atom": 9.1, "centre_eV": -3.01, "lower_mark_eV": -5.3, "upper_mark_eV": -1.0}, "F 2p": {"electrons_per_atom": 5.7, "centre_eV": -2.79, "lower_mark_eV": -4.7, "upper_mark_eV": -1.2}}, "shares_within_0.3_eV_of_the_valence_band_top_percent": {"Tl 6s": 46, "F 2p": 44, "Cu 3d": 8, "Tl 6p": 1, "the rest": 1}, "shares_within_0.3_eV_of_the_conduction_band_bottom_percent": {"Cu 3d": 78, "F 2p": 17, "Tl 6p": 1, "the rest": 4}, "shares_of_the_highest_filled_state_percent": {"Tl 6s": 51, "F 2p": 44, "Cu 3d": 4, "the rest": 1}, "shares_of_the_lowest_empty_state_percent": {"Cu 3d": 79, "F 2p": 16, "Ca 3d": 1, "the rest": 4}}, "ground_state": {"method": "r²SCAN+U", "program": "our DFT code", "energy_above_hull_meV_per_atom": 22, "magnetic_order": "antiferromagnetic"}, "notes_on_the_results": {"notes": ["The remaining notes are on the crystal's structure and ground state.", "The crystal's relaxation began in space group P-3m1 with 15 atoms in the primitive cell, and didn't keep that symmetry.", "The electrons with a U may settle in several states, and this is the lowest that a search found in this cell."]}, "run_times": {"this_property": ["Our DFT code, r²SCAN+U single point with density of states, 2 runs (30 atoms, 48 k-points, 432-point k-mesh for the density of states, spin-polarised): 7.8 to 16 min each on 16 vCPUs (Intel Xeon).", "Of these, the runs added for the analysis of the shells (methods run: r²SCAN+U) used 2.1 vCPU-hours.", "Of these, the runs added for the analysis of the band edges (methods run: r²SCAN+U) used 4.3 vCPU-hours.", "A calculation may also rest on runs that weren't added for it."]}}